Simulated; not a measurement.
{"formula": "TaVSe3", "space_group": "C2/m", "property": "relaxed structure and formation energy", "method": {"name": "r²SCAN+rVV10", "program": "dft", "known_error": "On layered crystals in our tests, it missed measured formation enthalpies by 0.08 eV per atom and volumes by 1.9% on average. Its competing phases and elements may have used any of our builds. Put on one zero, their energies agreed within 0.13 meV per atom in nine of ten, but about one magnetic run in fifty ended in another state."}, "notes": ["The values with spin–orbit coupling rest on a further run, with no atom moved and the spins started along c. All the others leave it out.", "The hull is built from a list of measured and predicted phases of these elements, in the same method. Most of those were relaxed by a learned potential and then loosely by DFT, which in a few left the potential's cell as it was.", "In our tests the cohesive energies of 22 transition metals missed by 0.4 eV per atom on average, and a compound carries its elements' errors in proportion.", "A label such as Se1 counts that element's sites, in the structure's order.", "The formation energy is relative to bcc Ta, bcc V and trigonal Se.", "Our list of phases has no other structure of this formula, so none was compared."], "caution": "Some of these results are doubtful; see the notes after them.", "values": {"formation_energy_eV_per_atom": -0.87, "energy_above_hull_meV_per_atom": 150, "cohesive_energy_eV_per_atom": 5.15, "band_gap_eV": 0.0, "states_at_fermi_level_per_eV_per_atom": 0.17, "unenhanced_sommerfeld_coefficient_mJ_per_K2_per_mol_of_atoms": 0.39, "density_g_per_cm3": 7.41, "volume_Å3_per_atom": 21.02, "magnetic_order": "antiferromagnetic", "kind_of_order_is_decided_in_this_method": true, "net_moment_μB_per_formula_unit": 0.0, "formation_energy_with_spin_orbit_eV_per_atom": -0.869, "band_gap_with_spin_orbit_eV": 0.0, "states_at_fermi_level_with_spin_orbit_per_eV_per_atom": 0.17, "dimensions_of_bonding": 2, "is_polar": false, "nearest_neighbours_Å": {"V–Se": 2.45, "Ta–Se": 2.54}, "neighbours": {"Ta": "6 Se (1 at 2.54, 1 at 2.56 and 4 at 2.69 Å), 3 Ta (1 at 2.86 and 2 at 3.26 Å) and 2 V at 2.94 Å [TaSe₆ trigonal prism]", "V": "5 Se (1 at 2.45, 2 at 2.46 and 2 at 2.50 Å), 2 Ta at 2.94 Å and 4 V (2 at 2.95 and 2 at 3.26 Å) [VSe₅ square pyramid]", "Se1": "3 V (1 at 2.45 and 2 at 2.50 Å) and 1 Ta at 2.54 Å", "Se2": "2 V at 2.46 Å and 1 Ta at 2.56 Å", "Se3": "4 Ta at 2.69 Å"}, "lowest_mixture_of_other_formulas": [{"formula": "Ta3VSe6", "space_group": "P6_322", "share_of_atoms": 0.5, "formation_energy_eV_per_atom": -1.02, "structure_is_from": "the Materials Project"}, {"formula": "V3Se4", "space_group": "C2/m", "share_of_atoms": 0.35, "formation_energy_eV_per_atom": -1.055, "structure_is_from": "the Materials Project"}, {"formula": "TaSe2", "space_group": "P6_3/mmc", "share_of_atoms": 0.15, "formation_energy_eV_per_atom": -0.938, "structure_is_from": "the Materials Project"}], "energy_above_that_mixture_meV_per_atom": 150}, "structure": {"cell": {"a": 13.273, "b": 3.259, "c": 11.716, "beta": 123.93}, "sites": [["Ta", "4i", 0.089, 0, 0.1452], ["V", "4i", 0.255, 0, 0.608], ["Se", "4i", 0.0898, 0, 0.3628], ["Se", "4i", 0.3211, 0, 0.3004], ["Se", "4i", 0.3942, 0, 0.0264]], "relaxed_in": "r²SCAN+rVV10", "before_relaxation": {"source": "a calculated one from the Open Quantum Materials Database", "space_group": "C2/m", "cell": {"a": 13.822, "b": 3.248, "c": 11.861, "beta": 124.44}, "sites": [["Ta", "4i", 0.0875, 0, 0.1466], ["V", "4i", 0.2609, 0, 0.6044], ["Se", "4i", 0.0882, 0, 0.3628], ["Se", "4i", 0.3119, 0, 0.3023], ["Se", "4i", 0.3977, 0, 0.0259]]}}, "notes_on_the_results": {"notes": ["DFT reaches this structure both by itself and after a learned potential has taken the relaxation's first steps. No distortion of lower symmetry was looked for, except any that an order of spins or orbitals brings, so the crystal may be unstable against one.", "The states at the Fermi level are averaged over about 0.1 eV. Its bands overlap so little that this average may be what gives it most of them, so they and the Sommerfeld coefficient are only rough.", "Through its 6 Se, Ta shares a face with 1 Ta, edges with 4 Ta and 2 V, and a corner with 1 V. Through its 5 Se, V shares edges with 2 Ta and 4 V, and a corner with 1 Ta.", "The strongest bonds, judged by their lengths, form layers, and the shortest contact between those is Se–Se at 3.60 Å.", "DFT often gives a metal weak moments that the real one lacks, so this one's may not be real.", "It has no gap, as the valence and conduction bands overlap, by at least 0.08 eV.", "With spin–orbit coupling it has no gap, as the valence and conduction bands overlap by at least 0.09 eV. Without it there is none, as they overlap by at least 0.08 eV. The two overlaps come from different k-points, so a change in them needn't all be the coupling's.", "Its bands, in r²SCAN+rVV10, touch or overlap only slightly, and that functional can close a real gap."]}, "run_times": {"relaxation_and_ground_state": ["The learned potential PET-OMat, first guess at the structure, which DFT may not use (10 atoms): 11 s on 4 vCPUs (Intel Xeon).", "r²SCAN+rVV10 single point, 2 runs (10 atoms, 48 k-points, spin-polarised): 18 to 20 s each on 4 vCPUs (AMD EPYC).", "r²SCAN+rVV10 single point, 18 runs (light settings): from 8 s (10 atoms, 225 k-points) to 63 s (20 atoms, 120 k-points, spin-polarised) on 16 vCPUs (AMD EPYC), summing to 8.0 min.", "r²SCAN+rVV10 relaxation, 9 runs (spin-polarised): from 20 s (10 atoms, 80 k-points, 6 steps) to 87 s (20 atoms, 135 k-points, 11 steps) on 16 vCPUs (AMD EPYC), summing to 7.0 min.", "r²SCAN+rVV10 single point with band energies, 2 runs (20 atoms, 270 k-points, spin-polarised): 38 s (bands at 26 k-points) and 1.7 min (bands at 157 k-points) on 16 vCPUs (AMD EPYC).", "r²SCAN+rVV10 single point with density of states (20 atoms, 60 k-points, 480-point k-mesh for the density of states, spin-polarised): 52 s on 16 vCPUs (AMD EPYC).", "r²SCAN+rVV10+SOC single point with density of states (20 atoms, 60 k-points, 480-point k-mesh for the density of states): 2.9 min on 16 vCPUs (AMD EPYC).", "r²SCAN+rVV10+SOC single point with band energies (20 atoms, 60 k-points, bands at 14 k-points): 69 s on 16 vCPUs (AMD EPYC).", "Together these used 6.0 vCPU-hours."]}}